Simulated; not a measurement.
{"formula": "Mg2TeSe", "space_group": "Cm", "property": "point defect", "of": {"defect": "Br on Se's site", "site": ["Se", "2a", 0.9257, 0, 0.2862]}, "method": {"name": "HSE06 supercell at one k-point, with the atoms held where r²SCAN+rVV10 left them after a search in PBEsol, and corrected for its size", "program": "VASP 6.6.1, with our DFT code for the band gap and the permittivities, and pydefect 0.10.1 for the correction"}, "notes": ["Only the nearest neighbours are listed, so longer bonds may be left out.", "The remaining notes are on the crystal's structure and ground state.", "The gap in r²SCAN+rVV10 is typically 20 to 30% too narrow, by our tests.", "With spin–orbit coupling a gap in r²SCAN+rVV10 is usually too narrow, so it needn't be nearer the real one than the gap without."], "caution": "Some of these results are doubtful; see the notes after them.", "structure": {"cell": {"a": 14.476, "b": 4.377, "c": 7.567, "beta": 100.3}, "sites": [["Mg", "2a", 0, 0, 0], ["Mg", "2a", 0.2345, 0, 0.7426], ["Mg", "2a", 0.4795, 0, 0.4596], ["Mg", "2a", 0.7451, 0, 0.2121], ["Te", "2a", 0.4294, 0, 0.7971], ["Te", "2a", 0.6741, 0, 0.5307], ["Se", "2a", 0.1814, 0, 0.0488], ["Se", "2a", 0.9257, 0, 0.2862]], "relaxed_in": "r²SCAN+rVV10", "starting_structure": "a calculated one from the Alexandria database"}, "values": {"host_band_gap_eV": 3.01, "stable_charges": [1, 0, -1], "transition_levels": [{"charges": "+1/0", "above_valence_band_eV": 2.95, "below_conduction_band_eV": 0.06, "kind": "shallow donor"}, {"charges": "0/-1", "above_valence_band_eV": 3.01, "below_conduction_band_eV": 0.0}]}, "ground_state": {"method": "r²SCAN+rVV10", "program": "our DFT code", "energy_above_hull_meV_per_atom": 26, "magnetic_order": "none"}, "notes_on_the_results": {"notes": ["Charges from +1 to −1 were calculated, in a supercell of 48 atoms whose images lie 11.5 Å apart. There, at one mean-value k-point, away from Γ, VASP relaxed ten defect structures with PBEsol, and then, with r²SCAN+rVV10, the best at each charge that the defect held. A relaxation stops, often at its first step in the second functional, once it is predicted to gain under 4 meV more in the first or 8 meV in the second, and that gain is counted. One that runs out of steps may have up to 50 meV left. The size correction (after Kumagai and Oba) uses a static permittivity of 7.0 to 7.1 by axis. Of two sites it is on the one that is lowest at a charge of +1, by 0.03 eV in PBEsol. Its other charges were started only there, and on another site its levels may differ.", "VASP then ran HSE06 on three of the defect's structures and on the perfect cell, with the atoms held. Those are the states that were stable in r²SCAN or might become so, and the hybrid hasn't tested any other charge. The valence-band top is the perfect cell's highest level, moved by r²SCAN's step from its k-point to the true top, and the gap of 3.0 eV is HSE06's by our DFT code. These values leave out spin–orbit coupling, which narrows the ground state's gap by 0.10 eV.", "As the Fermi level rises through the gap, the defect's charge goes from +1 to 0, then −1. (+1/0) is shallow: no deeper state of its electron was found, and a hydrogen-like model with a calculated band mass of 0.22 free-electron masses binds it by roughly 0.059 eV. (0/−1) lies 3.01 eV above the valence-band top and 0.00 eV below the conduction-band bottom.", "Counting from the valence-band top, the study from r²SCAN+rVV10's energies, in the same gap, has (+1/0) shallow, about 0.059 eV from the conduction-band bottom by a hydrogen-like model.", "At a charge of +1, it has 4 Mg at 2.75 to 2.83 Å, where Se had 4 Mg at 2.59 Å. At a charge of −1, it has 4 Mg at 2.57 to 3.12 Å, where Se had 4 Mg at 2.59 Å, and lies 0.6 Å off the site, and 2 Mg atoms have moved 0.8 Å off their sites.", "A shallow level's depth isn't the hybrid's own, since the model takes its mass and permittivity from the study in r²SCAN. The level (0/−1) lies so near the conduction-band bottom that the charge −1 may not be stable. HSE06 often makes so wide a gap too narrow, by a few tenths of an eV or, in the widest, by over 2 eV, so levels may lie further from one edge or both than is given, and one just inside the true gap may be missed.", "Another form of this crystal is 3 meV per atom lower, so this one may be unstable to a distortion that this supercell can't hold."], "on_the_method": {"known_error": "Twenty donors' levels were 0.13 eV from measured ones on average, but the eight deeper than 0.1 eV were 0.3 off and the worst 1.2."}}, "run_times": {"this_property": ["Our DFT code, r²SCAN single point, 2 runs (8 atoms): 9 s (48 k-points) and 21 s (160 k-points) on 4 vCPUs (AMD EPYC).", "Our DFT code, r²SCAN single point with band energies, 3 runs (8 atoms, 48 k-points): from 12 s (bands at 16 k-points) to 26 s (bands at 97 k-points) on 4 vCPUs (AMD EPYC), summing to 50 s.", "Our DFT code, HSE06 single point with band energies (8 atoms, 48 k-points, bands at 1 k-point): 46 s on 16 vCPUs (AMD EPYC).", "Our DFT code, r²SCAN single point with band energies (8 atoms, 80 k-points, bands at 4 k-points): 24 s on 4 vCPUs (Intel Xeon).", "Our DFT code, r²SCAN DFPT Γ-point phonons, permittivity and Born charges with their ground state (8 atoms, 72 k-points, further k-points of its own for the field's response): 55 s on 16 vCPUs (Intel Xeon).", "pydefect, finite-size charge corrections, 11 runs: 1 to 3 s each on 4 vCPUs, summing to 24 s.", "Its runs, timed or not, include those on the perfect crystal, and the semilocal search for the defect's structures."]}}